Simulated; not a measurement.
{"formula": "YCuGa5", "space_group": "P4/mmm", "property": "Bader charges", "method": {"name": "r²SCAN, with Bader's analysis of the density", "program": "our DFT code", "known_error": "In our tests on over 100 crystals, our DFT code's and VASP's mean charges of an element differed by 0.01 e in the median, and by about 0.3 e at most, in perchlorates, where our DFT code's match a calculation with all the electrons."}, "notes": ["Sites are numbered by element in the order of the structure's list, and are given only where an element's atoms differ by 0.05 e or more.", "A Bader charge is not an oxidation state: in a salt it's usually smaller, and in an alloy it also counts how the atoms share the space.", "Our own script averages the atoms' charges, and gives any maximum of the density on a bond between two like atoms of a non-metal or metalloid to those atoms.", "Electrons between the atoms, as in an electride, count as an atom's unless the density has a maximum there."], "values": {"mean_charges_e": {"Y": 1.51, "Cu": -0.37, "Ga": -0.23}, "charges_of_unlike_sites_e": {"Ga1": -0.43, "Ga2": -0.18}, "mean_basin_volumes_Å3": {"Y": 15.0, "Cu": 14.2, "Ga": 19.2}}, "structure": {"cell": {"a": 4.307, "c": 6.748}, "sites": [["Y", "1a", 0, 0, 0], ["Cu", "1b", 0, 0, 0.5], ["Ga", "1c", 0.5, 0.5, 0], ["Ga", "4i", 0, 0.5, 0.3044]], "relaxed_in": "r²SCAN", "starting_structure": "a calculated one from the Alexandria database"}, "ground_state": {"method": "r²SCAN", "program": "our DFT code", "energy_above_hull_meV_per_atom": 55, "magnetic_order": "none"}, "run_times": {"this_property": ["Our DFT code, r²SCAN single point with Bader charges (7 atoms, 640 k-points): 13 s on 4 vCPUs (AMD EPYC)."]}}